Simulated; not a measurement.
{"formula": "GaI2", "space_group": "R3c", "property": "Bader charges", "method": {"name": "r²SCAN+rVV10, with Bader's analysis of the density", "program": "our DFT code", "known_error": "In our tests on over 100 crystals, our DFT code's and VASP's mean charges of an element differed by 0.01 e in the median, and by about 0.3 e at most, in perchlorates, where our DFT code's match a calculation with all the electrons."}, "notes": ["Sites are numbered by element in the order of the structure's list, and are given only where an element's atoms differ by 0.05 e or more.", "A Bader charge is not an oxidation state: in a salt it's usually smaller, and in an alloy it also counts how the atoms share the space.", "Our own script averages the atoms' charges, and gives any maximum of the density on a bond between two like atoms of a non-metal or metalloid to those atoms.", "The values leave out spin–orbit coupling.", "The remaining notes are on the crystal's structure and ground state.", "A real form can lie above another if it is made at high pressure or temperature. DFT can also misrank two forms, as r²SCAN puts rutile above anatase, and hcp Co above bcc.", "The gap of a halide in r²SCAN+rVV10 is typically 25 to 35% too narrow, by our tests."], "structure": {"cell": {"a": 25.233, "c": 7.542}, "sites": [["Ga", "18b", -0.0016, 0.1936, 0], ["Ga", "18b", 0.0125, 0.1626, 0.4968], ["I", "18b", -0.0037, 0.0943, 0.8958], ["I", "18b", 0.0774, 0.4053, 0.4047], ["I", "18b", 0.0784, 0.5098, 0.8441], ["I", "18b", 0.1674, 0.4117, 0.8826]], "relaxed_in": "r²SCAN+rVV10", "starting_structure": "a measured one from the Crystallography Open Database"}, "values": {"mean_charges_e": {"Ga": 0.81, "I": -0.41}, "charges_of_unlike_sites_e": {"Ga1": 1.04, "Ga2": 0.59, "I1": -0.44, "I2": -0.38, "I3": -0.41, "I4": -0.4}, "mean_basin_volumes_Å3": {"Ga": 19.8, "I": 47.3}}, "ground_state": {"method": "r²SCAN+rVV10", "program": "our DFT code", "energy_above_hull_meV_per_atom": 14, "magnetic_order": "none"}, "notes_on_the_results": {"notes": ["The remaining notes are on the crystal's structure and ground state.", "The crystal lies 14 meV per atom above another structure of this formula, one built by analogy with a form of GaIBr, in space group C2/m."]}, "run_times": {"this_property": ["Our DFT code, r²SCAN+rVV10 single point with Bader charges (36 atoms, 45 k-points): 1.8 min on 16 vCPUs (Intel Xeon)."]}}